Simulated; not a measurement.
{"formula": "HfZrFe", "space_group": "C2/m", "property": "altermagnetism and spin splitting", "method": {"name": "r²SCAN", "program": "dft", "known_error": "Its classing of a given order agreed with a second analysis for all 137 antiferromagnets in our tests, so it is as sure as the calculated order and structure."}, "notes": ["The values leave out spin–orbit coupling.", "The remaining notes are on the crystal's structure and ground state.", "r²SCAN puts the magnetic metals Cr, Fe and Co too low in energy beside many of their compounds, so one that has been made can seem unstable, most of all where that element is among its competing phases.", "r²SCAN can give a metal moments that are too large, or that the real one lacks, and can choose the wrong order."], "values": {"is_altermagnet": false, "largest_spin_moment_within_a_sphere_μB": 1.6}, "structure": {"cell": {"a": 10.973, "b": 3.299, "c": 7.469, "beta": 123.65}, "sites": [["Hf", "4i", 0.0886, 0, 0.3794], ["Zr", "4i", 0.3405, 0, 0.9288], ["Fe", "4i", 0.3647, 0, 0.3185]], "relaxed_in": "r²SCAN", "starting_structure": "a calculated one from the Alexandria database"}, "ground_state": {"method": "r²SCAN", "program": "dft", "energy_above_hull_meV_per_atom": 161, "magnetic_order": "antiferromagnetic"}, "notes_on_the_results": {"notes": ["In the calculated order, spins are parallel out to 4.26 Å, and opposed in all of the Fe–Fe pairs at 4.29 Å and in all at 4.90 Å. The real crystal's pattern can be another.", "It isn't an altermagnet, since a translation takes one spin's atoms to the other's, which makes the two spins' bands the same at every k-point. None of the orders that were searched is one."]}}